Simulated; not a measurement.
{"formula": "La2Ni4AgSb3", "space_group": "P-4m2", "property": "Bader charges", "method": {"name": "r²SCAN, with Bader's analysis of the density", "program": "our DFT code", "known_error": "In our tests on over 100 crystals, our DFT code's and VASP's mean charges of an element differed by 0.01 e in the median, and by about 0.3 e at most, in perchlorates, where our DFT code's match a calculation with all the electrons."}, "notes": ["Sites are numbered by element in the order of the structure's list, and are given only where an element's atoms differ by 0.05 e or more.", "A Bader charge is not an oxidation state: in a salt it's usually smaller, and in an alloy it also counts how the atoms share the space.", "Our own script averages the atoms' charges, and gives any maximum of the density on a bond between two like atoms of a non-metal or metalloid to those atoms.", "Electrons between the atoms, as in an electride, count as an atom's unless the density has a maximum there.", "The values leave out spin–orbit coupling."], "values": {"mean_charges_e": {"La": 1.55, "Ni": -0.36, "Ag": -0.31, "Sb": -0.45}, "charges_of_unlike_sites_e": {"Sb1": -0.36, "Sb2": -0.49}, "mean_basin_volumes_Å3": {"La": 21.9, "Ni": 15.2, "Ag": 19.5, "Sb": 24.4}}, "structure": {"cell": {"a": 4.435, "c": 10.033}, "sites": [["La", "2g", 0, 0.5, 0.2412], ["Ni", "1a", 0, 0, 0], ["Ni", "1b", 0.5, 0.5, 0], ["Ni", "2g", 0, 0.5, 0.6241], ["Ag", "1c", 0.5, 0.5, 0.5], ["Sb", "1d", 0, 0, 0.5], ["Sb", "2g", 0, 0.5, 0.8723]], "relaxed_in": "r²SCAN", "starting_structure": "a calculated one from the Alexandria database"}, "ground_state": {"method": "r²SCAN", "program": "our DFT code", "energy_above_hull_meV_per_atom": 24, "magnetic_order": "none"}, "run_times": {"this_property": ["Our DFT code, r²SCAN single point with Bader charges (10 atoms, 432 k-points): 58 s on 4 vCPUs (AMD EPYC)."]}}